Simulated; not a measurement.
{"formula": "Ag2B2SeS3", "space_group": "C2", "property": "point defect", "of": {"defect": "V on Ag's site"}, "method": {"name": "r²SCAN supercell at one k-point, searched from several starting structures in PBEsol, corrected for its size, and set against HSE06's band edges", "program": "VASP 6.6.1, with our DFT code for the band edges and the permittivity, and pydefect 0.10.1 for the correction", "known_error": "Twenty-nine levels of Ti to Cu, nearly all in tetrahedral semiconductors, were 0.2 eV from measured ones on average, but both in gaps of over 3.5 eV were 0.8 too high; formation energies were 0.5 eV off for Schottky and Frenkel pairs, nearly all in halides, and a like calculation of neutral oxygen vacancies was 0.8 eV off."}, "notes": ["Charges from +4 to −4 were calculated, in a supercell of 48 atoms whose images lie 9.8 Å apart. There, at one mean-value k-point, away from Γ, VASP relaxed 50 defect structures with PBEsol, and then, with r²SCAN, the best at each charge that the defect held. A relaxation stops, often at its first step in the second functional, once it is predicted to gain under 4 meV more in the first or 8 meV in the second, and that gain is counted. One that runs out of steps may have up to 50 meV left. The size correction (after Kumagai and Oba) uses a static permittivity of 9.3 to 10.5 by axis.", "Only the nearest neighbours are listed, so longer bonds may be left out.", "The remaining notes are on the crystal's structure and ground state.", "r²SCAN puts Cu's and Ag's filled d levels too high, so such a compound's gap is typically 0.6 to 1.1 eV too narrow, and can close."], "caution": "Some of these results are doubtful; see the notes after them.", "structure": {"cell": {"a": 10.075, "b": 5.472, "c": 5.699, "beta": 121.21}, "sites": [["Ag", "4c", 0.1391, 0, 0.8991], ["B", "4c", 0.1289, 0.463, 0.3893], ["Se", "2a", 0, 0.6348, 0], ["S", "2b", 0, 0.296, 0.5], ["S", "4c", 0.2593, 0.2235, 0.3529]], "relaxed_in": "r²SCAN", "starting_structure": "a guess, made by putting other elements into a known structure and scaling its cell"}, "values": {"stable_charges": null, "transition_levels": null, "formation_energy_with_fermi_level_at_valence_band_top_eV": null, "formation_energy_with_fermi_level_in_mid_gap_eV": null}, "ground_state": {"method": "r²SCAN", "program": "our DFT code", "energy_above_hull_meV_per_atom": 83, "magnetic_order": "none"}, "notes_on_the_results": {"notes": ["The band edges are HSE06's, by our DFT code, 2.7 eV apart. Aligned by the mean electrostatic potential, HSE06's valence-band top lies 0.46 eV below r²SCAN's, and its conduction-band bottom 0.12 eV above r²SCAN's, whose gap is 2.17 eV with the supercell's settings. Unless it is said below, a deep level stays put while those edges move, so its depth changes by that edge's shift.", "The defect's levels aren't settled, since at a charge of −2 and −3 the whole cell rearranged. Started from the same rearrangement, the perfect supercell gains nothing that matters in PBEsol, so the rearrangement is the defect's own, and reaches too far for this cell.", "The study goes on without counting those runs of the defect, so none of the numbers below is settled. That leaves no calculated state at a charge of −2 and −3, though one there may be stable. It may lie far lower, so any formation energy below may be far too high, and any charge beyond those that were calculated is a guess. As the Fermi level rises through the gap, the defect's charge goes from +1 to 0, then −1. (+1/0) lies 2.00 eV above the valence-band top and 0.74 eV below the conduction-band bottom. (0/−1) lies 2.16 eV above the valence-band top and 0.58 eV below the conduction-band bottom.", "At a charge of +1, with three unpaired electrons and 94% of the atoms' spin on one V, it has 3 S at 2.48 to 2.59 Å, 2 Se at 2.73 Å and 1 Ag at 3.01 Å, where Ag had 3 S at 2.53 to 2.63 Å and 1 Se at 2.67 Å, and lies 0.5 Å off the site. At a charge of 0, with four unpaired electrons and 89% of the atoms' spin on one V, it has 3 S at 2.51 to 2.55 Å, 2 Se at 2.68 to 2.79 Å and 1 Ag at 3.00 Å, where Ag had 3 S at 2.53 to 2.63 Å and 1 Se at 2.67 Å, and lies 0.4 Å off the site. At a charge of −1, with one unpaired electron and 84% of the atoms' spin on one V, it has 1 B at 2.15 Å, 3 S at 2.41 to 2.64 Å, 1 Se at 2.56 Å and 1 Ag at 3.07 Å, where Ag had 3 S at 2.53 to 2.63 Å and 1 Se at 2.67 Å, and lies 0.4 Å off the site, and one B atom has moved 1.1 Å towards the defect's site.", "Formation energy, not settled: 1.62 eV with the Fermi level in mid-gap (0.25 eV at the valence-band top and 1.67 eV at the conduction-band bottom), under the conditions of growth that favour the defect most, with chemical potentials, counted from the elements at 0 K, of −2.27 eV for V and −0.11 eV for Ag, in equilibrium with solid Ag₂Se from the Materials Project, solid B₂S₃ from our own calculations, solid BS from our own calculations, solid V₃S₄ from the Materials Project and solid V₅Se₈ from the Materials Project. These energies put the crystal 83 meV per atom above its competing phases of other formulas, so it is taken as level with them, which narrows the chemical potentials' range or fixes them.", "At a charge of 0 the defect can capture a hole from the valence-band top, which frees 2.00 eV. Its luminescence isn't settled, since its levels aren't, so these numbers are only for information. The atoms then move, by 2.5 amu^½ Å in mass-weighted distance, and give 0.16 eV to phonons, so the emission peaks at 1.84 eV. Of that relaxation, 0.07 eV is the correction for the cell's size, mostly for the ions' polarisation beyond it. The motion and its forces are only those within the cell. By the forces that set off that motion, the phonons' mean energy is 37 meV, and so the Huang–Rhys factor is 4.4. That makes the band 0.18 eV wide at half its height in the cold, and 0.23 eV at 300 K. The two states' parabolas cross 5.2 eV up, which is the classical barrier to capture without light. Any error in HSE06's gap passes into these energies.", "At a charge of −2, −3 and −4 at least one starting structure didn't settle, or rearranged the whole cell, and is left out. Where V has a partly filled d or f shell, its levels are less sure, since r²SCAN misplaces such a shell.", "These further numbers aren't settled. States at a charge of −2 and −3 aren't counted, since the whole cell rearranged. If they are counted, then by r²SCAN's own states, at +4, +3, +2, +1, 0, −1, −2 and −3, (0/−2) lies 0.70 eV below the conduction-band bottom, and the uncounted state at a charge of −3 misses being stable by 0.54 eV."]}, "run_times": {"this_property": ["Our DFT code, r²SCAN single point (8 atoms, 72 k-points): 8 s on 4 vCPUs (Intel Xeon).", "Our DFT code, HSE06 single point with band energies (8 atoms, 75 k-points, bands at 6 k-points): 50 s on 16 vCPUs (Intel Xeon).", "Our DFT code, r²SCAN single point with band energies (8 atoms, 135 k-points, bands at 4 k-points): 12 s on 4 vCPUs (Intel Xeon).", "Our DFT code, r²SCAN DFPT Γ-point phonons, permittivity and Born charges with their ground state (8 atoms, 120 k-points, further k-points of its own for the field's response): 37 s on 16 vCPUs (AMD EPYC).", "pydefect, finite-size charge corrections, 55 runs: 1 to 3 s each on 4 vCPUs, summing to 1.8 min.", "Its runs, timed or not, include those on the perfect crystal, and any on an element, but not those behind its hull of competing phases."]}}